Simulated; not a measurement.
{"formula": "Nb2W3Mo", "space_group": "Imma", "property": "plasma frequency and Fermi velocity", "method": {"name": "r²SCAN", "program": "The DFT code and BoltzTraP2 26.3.1", "known_error": "In our tests on 28 metals, its plasma frequencies missed the measured ones by 13% in the median and were mostly too high, most of all in the magnets Fe and FeSn, at 1.7 and 2.6 times the measured."}, "notes": ["BoltzTraP2 interpolated the bands from 3306 irreducible k-points. The sums over the Fermi surface are at 300 K, without spin–orbit coupling. The plasma frequency is Drude's, unscreened. All electrons are taken to have one mean free path λ, which isn't calculated. Correlations that make electrons heavier are left out."], "values": {"plasma_frequency_eV": 7.15, "rms_fermi_velocity_1e5_m_per_s": 8.62, "resistivity_times_mean_free_path_1e-16_ohm_m2": 8.68, "lowest_plasma_frequency_eV": 6.89, "highest_plasma_frequency_eV": 7.48, "resistivity_times_mean_free_path_along_best_axis_1e-16_ohm_m2": 8.04, "resistivity_times_mean_free_path_along_worst_axis_1e-16_ohm_m2": 9.44}, "structure": {"cell": {"a": 4.532, "b": 6.411, "c": 13.596}, "sites": [["Nb", "4e", 0, 0.25, 0.1666], ["Nb", "4e", 0, 0.25, 0.5004], ["W", "4a", 0, 0, 0], ["W", "8h", 0, 0.0046, 0.6681], ["Mo", "4e", 0, 0.25, 0.8328]], "relaxed_in": "r²SCAN", "starting_structure": "a calculated one from the Alexandria database"}, "ground_state": {"method": "r²SCAN", "program": "dft", "energy_above_hull_meV_per_atom": 39, "magnetic_order": "none"}, "notes_on_the_results": {"notes": ["The plasma frequency is 7.48 eV along b, 7.07 along c and 6.89 along a, with a root mean square of 7.15. On their own k-mesh, these sums have 0.43 states per eV and atom at the Fermi level.", "The resistivity times λ is 8.04 × 10⁻¹⁶ Ω m² along b, 8.67 along c and 9.44 along a, with a harmonic mean of 8.68."]}, "run_times": {"this_property": ["r²SCAN single point with band energies, 12 runs (12 atoms, 240 k-points): from 7 s (bands at 77 k-points) to 40 s (bands at 1,102 k-points) on 16 vCPUs (AMD EPYC), summing to 4.8 min.", "BoltzTraP2, band interpolation and Boltzmann transport, 4 runs (12 atoms, 10 bands): from 11 s (77 irreducible k-points) to 20 s (1,178 irreducible k-points) on 4 vCPUs (AMD EPYC), summing to 58 s.", "BoltzTraP2, band interpolation and Boltzmann transport (12 atoms, 10 bands, 3,306 irreducible k-points): 46 s on 32 vCPUs (Intel Xeon).", "Together these used 1.8 vCPU-hours."]}}